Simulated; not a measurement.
{"material": "Fd-3m LaNi₂(100) on P6₃/mmc MnAs(10-10)", "family": "joints between two conductors", "design": {"substrate": "MnAs", "film": "LaNi2", "fit": 1}, "method": "One abrupt interface between two stoichiometric slabs in vacuum, at 0 K, with the film strained to the substrate. Indices are on the axes of each space group's standard setting. Each crystal was relaxed beforehand in r²SCAN+rVV10 in VASP. The learned potential PET-MAD ranked its faces and endings, and with D3 chose the arrangement, and but for magnetic metals and some other magnets set the film's thinning and inner displacements and each slab's far face, which DFT holds as they are. r²SCAN+rVV10 in our DFT code (PAW, 480 eV, dipole correction) relaxed up to 6 Å on each side of the interface, and the same atoms of each slab alone, for up to three pairs of endings. The values are those of the pair with the highest work of separation less the cost of its two cuts, which is the potential's less what the bare slabs gain in DFT.", "check_against_measurements": {"summary": "The works were compared with published values for 30 pairs. The 6 pairs of solid elements, whose values rest on estimated surface energies, were 0.27 J/m² off (root mean square), but the 24 of a metal on a carbide, nitride or boride, mostly measured as liquid drops and then raised by 28% (the median by which the solid metals' calculated surface energies exceed their liquids' measured surface tensions), were 1.3 J/m² too high on average, and their differences hardly beat predicting none (1.15 against 1.26 J/m²). The work functions of 41 faces, nearly all of elements, were 0.31 eV off, and 0.11 eV too low on average. Works between other compounds, and the distance, are unchecked. About a fifth of the library was added after this comparison: most of its magnets, ordered alloys and semimetals, every crystal of over 24 atoms, and those with Pr, Nd or a noble gas.", "properties": {"work of separation": {"bar": "missed, with an error in a change of 1.18 J/m², against a bar of 0.45 and 1.44 for predicting no change", "least_change_taken_as_resolved": "1.45 J/m²"}, "contact potential": {"bar": "missed, with an error in a change of 0.41 eV, against a bar of 0.30 and 0.82 for predicting no change", "least_change_taken_as_resolved": "0.45 eV"}}}, "warnings": ["r²SCAN often makes a magnetic metal's moments too large, as it may MnAs's.", "Nothing tests how far the two crystals would react in time, or whether this interface could be grown. Other faces, endings or oxygen contents can give very different values."], "caution": "Some of these results are doubtful; see the notes after them.", "substrate": {"formula": "MnAs", "space_group": "P6_3/mmc", "lattice_lengths_A": [3.736, 3.736, 5.686], "face": "(10-10)", "cells_in_the_ending": 1, "outer_planes_before_relaxing": "As, Mn₂ at 1.1 Å, As at 2.2 Å", "on_the_relaxed_bare_face": "each element's outermost atom lies at a depth of 0.0 Å for As and 1.1 Å for Mn", "bare_work_function_eV": 4.9}, "film": {"formula": "LaNi2", "space_group": "Fd-3m", "lattice_lengths_A": [7.277, 7.277, 7.277], "face": "(100)", "cells_in_the_ending": 1, "outer_planes_before_relaxing": "Ni₂, La at 0.9 Å, Ni₂ at 1.8 Å, La at 2.7 Å", "on_the_relaxed_bare_face": "each element's outermost atom lies at a depth of 0.0 Å for Ni and 0.0 Å for La", "note": "The lattice lengths are the unstrained crystal's, and the bare levels the strained film's.", "bare_work_function_eV": 3.44}, "fit": "3 cells of LaNi₂(100) on 4 of MnAs(10-10), with [001] along [1-210], in 85.0 Å² and 127 atoms; the film is strained by +4.2% and +2.7% in the plane and −5.4% along its normal", "values": {"work_of_separation_J_per_m2": 2.48, "shortest_distance_across_A": 2.25, "contact_potential_eV": -1.46}, "standard_errors": {}, "definitions": {"work_of_separation_J_per_m2": "The energy to part the interface into two relaxed slabs, with the film still strained.", "shortest_distance_across_A": "The shortest distance between an atom of the substrate and one of the film.", "contact_potential_eV": "The film's work function less the substrate's, on the bare faces that join."}, "search": ["the learned potential PET-MAD, with D3's dispersion, relaxed 30 placings of 3 pairs of endings, and has a work of separation of 3.10 J/m² for this one", "MnAs ends, before relaxing and in one cell of its face, in As, Mn₂ at 1.1 Å, As at 2.2 Å", "LaNi₂ ends, before relaxing and in one cell of its face, in Ni₂, La at 0.9 Å, Ni₂ at 1.8 Å, La at 2.7 Å", "the potential has no spin, and was given V in place of Mn", "in the search, magnetic MnAs kept its bulk's structure throughout"], "other_endings": ["in the same DFT with LaNi₂ ending in La, Ni at 0.9 Å, Ni₂ at 2.7 Å (the cut goes through a plane of Ni₂, and leaves it partly filled, with Ni), which ranks 0.11 J/m² behind: contact potential −2.27 eV and work of separation 2.29 J/m², with a bare work function of 2.64 eV for LaNi₂ and Ni–As nearest across (its joined cell's furthest atom, of La, moved 3.05 Å; less sure, for a rearranged joined cell, a rearranged bare slab, a slab that may have changed form and an unsettled relaxation)", "in the same DFT with LaNi₂ ending in La, Ni₂ at 0.9 Å, La at 1.8 Å, Ni₂ at 2.7 Å, which ranks 0.13 J/m² behind: contact potential −2.44 eV and work of separation 2.22 J/m², with a bare work function of 2.46 eV for LaNi₂ and Ni–As nearest across (its joined cell's furthest atom, of La, moved 3.32 Å; less sure, for a rearranged joined cell, a rearranged bare slab and an unsettled relaxation)"], "bonding": "shortest distance across 2.25 Å (Ni–As, the film's atom first); contacts within 1.17 times their covalent radii and 0.7 Å of both atoms' shortest: Ni–As 11.8 per nm² at 2.25–2.61 Å, Ni–Mn 12.9 per nm² at 2.55–2.78 Å, La–Mn 2.4 per nm² at 3.17–3.27 Å, La–As 2.4 per nm² at 3.24–3.29 Å", "magnetism": ["bulk MnAs is ferromagnetic, with 3.8 µB on Mn and 3.6 µB for each formula unit, which came lowest from 6 collinear starts in VASP's r²SCAN before it was relaxed, by 61 meV for each magnetic atom; longer and non-collinear orders weren't tried, and the real crystal's may differ", "in our DFT code's spheres, which differ from VASP's, its magnetic atoms nearest the interface have 3.6 to 3.9 µB on Mn, against 3.8 µB on Mn at the bare face; inside the slab they have 3.7 µB on Mn", "with spins started as in the bulk, the joined cell has 119.3 µB, and its parts 118.7"], "moments_of_the_structures_atoms_bohr_magnetons": [-0.25, 3.87, 3.87, -0.16, -0.18, 3.68, 3.68, -0.17, -0.17, 3.73, 3.66, -0.15, -0.13, 3.93, 3.67, -0.06, -0.25, 3.87, 3.87, -0.16, -0.19, 3.68, 3.68, -0.17, -0.16, 3.61, 3.59, -0.16, -0.13, 3.75, 3.62, -0.06, -0.25, 3.87, 3.87, -0.16, -0.18, 3.67, 3.68, -0.17, -0.16, 3.67, 3.71, -0.16, -0.13, 3.62, 3.91, -0.05, -0.25, 3.87, 3.87, -0.16, -0.18, 3.68, 3.68, -0.16, -0.16, 3.61, 3.66, -0.16, -0.14, 3.68, 3.82, -0.03, -0.0, -0.0, -0.0, -0.0, -0.0, -0.0, -0.0, 0.0, 0.0, 0.0, -0.0, -0.0, 0.0, 0.02, -0.01, -0.0, -0.0, 0.01, 0.01, 0.36, -0.03, -0.0, -0.0, 0.0, -0.0, -0.0, -0.0, 0.0, -0.01, -0.0, -0.0, -0.01, -0.01, -0.0, -0.01, 0.02, -0.0, 0.03, 0.1, -0.01, 0.29, 0.12, -0.0, 0.0, 0.0, -0.0, -0.01, -0.0, -0.0, -0.0, -0.0, -0.0, 0.01, -0.01, -0.0, 0.02, 0.01, -0.01, -0.03, 0.01, -0.01, 0.02, 0.37], "structure": {"cell_A": [[-7.472, 0.0, 0.0], [-3.736, -11.372, 0.0], [0.0, 0.0, 38.4]], "symbols": "As Mn Mn As As Mn Mn As As Mn Mn As As Mn Mn As As Mn Mn As As Mn Mn As As Mn Mn As As Mn Mn As As Mn Mn As As Mn Mn As As Mn Mn As As Mn Mn As As Mn Mn As As Mn Mn As As Mn Mn As As Mn Mn As La Ni Ni La Ni Ni La Ni Ni La Ni Ni La Ni Ni La Ni Ni La Ni Ni La Ni Ni La Ni Ni La Ni Ni La Ni Ni La Ni Ni La Ni Ni La Ni Ni La Ni Ni La Ni Ni La Ni Ni La Ni Ni La Ni Ni La Ni Ni La Ni Ni", "substrate_atoms": 64, "positions_from_the_learned_potential_A": [[-7.47, -4.26, 6.97], [-5.6, -5.69, 8.05], [-5.6, -2.84, 8.05], [-3.74, -1.42, 9.13], [-5.6, -4.26, 10.21], [-7.47, -5.69, 11.28], [-7.47, -2.84, 11.28], [-5.6, -1.42, 12.36], [-7.47, -4.26, 13.44], [-5.6, -5.69, 14.52], [-5.6, -2.84, 14.52], [-3.74, -1.42, 15.6], [-5.6, -4.26, 16.68], [-7.47, -5.69, 17.75], [-7.47, -2.84, 17.75], [-5.6, -1.42, 18.83], [-3.74, -4.26, 6.97], [-9.34, -5.69, 8.05], [-1.87, -2.84, 8.05], [-7.47, -1.42, 9.13], [-1.87, -4.26, 10.21], [-3.74, -5.69, 11.28], [-3.74, -2.84, 11.28], [-1.87, -1.42, 12.36], [-3.74, -4.26, 13.44], [-9.34, -5.69, 14.52], [-1.87, -2.84, 14.52], [-7.47, -1.42, 15.6], [-1.87, -4.26, 16.68], [-3.74, -5.69, 17.75], [-3.74, -2.84, 17.75], [-1.87, -1.42, 18.83], [-7.47, -9.95, 6.97], [-1.87, 0.0, 8.05], [-5.6, -8.53, 8.05], [-3.74, -7.11, 9.13], [-5.6, -9.95, 10.21], [-3.74, 0.0, 11.28], [-7.47, -8.53, 11.28], [-5.6, -7.11, 12.36], [-7.47, -9.95, 13.44], [-1.87, 0.0, 14.52], [-5.6, -8.53, 14.52], [-3.74, -7.11, 15.6], [-5.6, -9.95, 16.68], [-3.74, 0.0, 17.75], [-7.47, -8.53, 17.75], [-5.6, -7.11, 18.83], [-3.74, -9.95, 6.97], [-5.6, 0.0, 8.05], [-9.34, -8.53, 8.05], [-7.47, -7.11, 9.13], [-9.34, -9.95, 10.21], [-7.47, 0.0, 11.28], [-3.74, -8.53, 11.28], [-9.34, -7.11, 12.36], [-3.74, -9.95, 13.44], [-5.6, 0.0, 14.52], [-9.34, -8.53, 14.52], [-7.47, -7.11, 15.6], [-9.34, -9.95, 16.68], [0.0, 0.0, 17.75], [-3.74, -8.53, 17.75], [-9.34, -7.11, 18.83], [-7.07, -5.65, 31.43], [-0.57, -0.86, 30.39], [-6.11, -2.85, 30.4], [-1.47, -3.75, 29.69], [-7.95, -6.53, 28.84], [-6.21, -4.76, 28.84], [-7.08, -1.86, 27.96], [-8.02, -4.69, 27.1], [-2.4, -2.81, 27.1], [-5.21, -3.75, 26.24], [-8.01, -2.8, 25.39], [-2.41, -4.7, 25.38], [-7.23, -5.47, 24.51], [-0.46, -0.81, 23.73], [-6.19, -2.71, 23.74], [-2.2, -5.06, 21.72], [-7.87, -6.87, 22.3], [-6.36, -4.68, 22.19], [-7.48, -1.87, 21.27], [-1.85, -4.65, 19.03], [-2.64, -2.8, 20.48], [-3.34, -9.44, 31.43], [-4.31, -4.65, 30.39], [-2.37, -6.64, 30.4], [-5.21, -7.54, 29.69], [-4.21, -10.32, 28.84], [-9.94, -8.55, 28.84], [-3.34, -5.65, 27.96], [-4.29, -8.48, 27.1], [-6.13, -6.6, 27.1], [-8.94, -7.54, 26.24], [-4.27, -6.59, 25.39], [-6.14, -8.49, 25.38], [-3.36, -9.43, 24.52], [-4.34, -4.76, 23.7], [-2.44, -6.66, 23.82], [-5.14, -7.42, 22.43], [-4.2, -10.28, 22.04], [-9.78, -8.36, 22.06], [-5.39, -4.28, 19.93], [-3.36, -9.01, 20.07], [-7.46, -6.5, 20.07], [-3.34, -1.86, 31.43], [-8.05, -8.44, 30.39], [-6.11, -10.43, 30.4], [-8.94, -11.34, 29.69], [-4.21, -2.74, 28.84], [-2.47, -0.97, 28.84], [-7.08, -9.44, 27.96], [-4.29, -0.9, 27.1], [-9.87, -10.39, 27.1], [-5.21, -11.33, 26.24], [-8.01, -10.38, 25.39], [-6.14, -0.91, 25.38], [-3.11, -2.07, 24.26], [-7.95, -8.59, 23.79], [-6.13, -10.29, 23.66], [-8.79, -10.97, 22.44], [-4.44, -2.78, 22.09], [-2.37, -0.76, 22.05], [-6.03, -9.94, 20.12], [-4.04, -0.96, 20.33], [-9.21, -10.44, 19.11]], "relaxed_positions_A": [[-7.47, -4.26, 6.97], [-5.6, -5.69, 8.05], [-5.6, -2.84, 8.05], [-3.74, -1.42, 9.13], [-5.6, -4.26, 10.21], [-7.47, -5.69, 11.28], [-7.47, -2.84, 11.28], [-5.6, -1.42, 12.36], [-7.47, -4.26, 13.44], [-5.61, -5.7, 14.56], [-5.6, -2.86, 14.52], [-3.73, -1.41, 15.45], [-5.58, -4.3, 16.74], [-7.51, -5.68, 17.87], [-7.47, -2.82, 17.59], [-5.56, -1.37, 18.69], [-3.74, -4.26, 6.97], [-9.34, -5.69, 8.05], [-1.87, -2.84, 8.05], [-7.47, -1.42, 9.13], [-1.87, -4.26, 10.21], [-3.74, -5.69, 11.28], [-3.74, -2.84, 11.28], [-1.87, -1.42, 12.36], [-3.74, -4.26, 13.44], [-9.34, -5.71, 14.5], [-1.87, -2.84, 14.48], [-7.47, -1.42, 15.5], [-1.83, -4.3, 16.57], [-3.63, -5.68, 17.74], [-3.68, -2.8, 17.54], [-1.84, -1.43, 18.68], [-7.47, -9.95, 6.97], [-1.87, 0.0, 8.05], [-5.6, -8.53, 8.05], [-3.74, -7.11, 9.13], [-5.6, -9.95, 10.21], [-3.74, 0.0, 11.28], [-7.47, -8.53, 11.28], [-5.6, -7.11, 12.36], [-7.47, -9.95, 13.44], [-1.86, 0.04, 14.54], [-5.61, -8.51, 14.56], [-3.71, -7.14, 15.65], [-5.62, -9.82, 16.8], [-3.73, -0.01, 17.53], [-7.8, -8.45, 17.9], [-5.34, -7.04, 19.15], [-3.74, -9.95, 6.97], [-5.6, 0.0, 8.05], [-9.34, -8.53, 8.05], [-7.47, -7.11, 9.13], [-9.34, -9.95, 10.21], [-7.47, 0.0, 11.28], [-3.74, -8.53, 11.28], [-9.34, -7.11, 12.36], [-3.74, -9.95, 13.44], [-5.61, 0.0, 14.48], [-9.34, -8.52, 14.52], [-7.49, -7.1, 15.67], [-9.38, -9.95, 16.64], [-0.02, -0.0, 17.61], [-3.57, -8.5, 17.96], [-9.61, -6.86, 19.51], [-6.94, -5.16, 31.52], [-0.44, -0.36, 30.48], [-5.97, -2.35, 30.49], [-1.34, -3.26, 29.78], [-7.81, -6.03, 28.93], [-6.07, -4.27, 28.93], [-6.94, -1.36, 28.05], [-7.89, -4.19, 27.19], [-2.26, -2.32, 27.19], [-5.07, -3.26, 26.33], [-7.87, -2.31, 25.48], [-2.27, -4.2, 25.47], [-7.03, -5.01, 24.63], [-0.4, -0.42, 23.85], [-6.13, -2.13, 23.81], [-1.92, -4.49, 21.76], [-7.4, -6.14, 22.25], [-6.06, -4.06, 22.38], [-7.33, -1.32, 21.22], [-1.91, -4.03, 18.93], [-2.64, -2.31, 20.59], [-3.2, -8.95, 31.52], [-4.17, -4.15, 30.48], [-2.24, -6.14, 30.49], [-5.07, -7.05, 29.78], [-4.08, -9.82, 28.93], [-9.81, -8.06, 28.93], [-3.2, -5.15, 28.05], [-4.15, -7.98, 27.19], [-6.0, -6.11, 27.19], [-8.81, -7.05, 26.33], [-4.13, -6.1, 25.48], [-6.01, -7.99, 25.47], [-3.21, -8.92, 24.56], [-4.08, -4.38, 23.75], [-2.27, -6.18, 23.85], [-4.95, -7.1, 22.43], [-4.28, -10.08, 22.17], [-9.27, -7.51, 21.84], [-5.41, -4.15, 20.02], [-3.1, -8.96, 20.47], [-7.42, -7.08, 20.02], [-3.2, -1.37, 31.52], [-7.91, -7.95, 30.48], [-5.97, -9.93, 30.49], [-8.81, -10.84, 29.78], [-4.08, -2.24, 28.93], [-2.33, -0.48, 28.93], [-6.94, -8.94, 28.05], [-4.15, -0.4, 27.19], [-9.73, -9.9, 27.19], [-5.07, -10.84, 26.33], [-7.87, -9.89, 25.48], [-6.01, -0.41, 25.47], [-3.08, -1.58, 24.38], [-7.79, -8.0, 23.79], [-6.05, -9.84, 23.79], [-8.69, -10.38, 22.47], [-4.36, -2.36, 22.21], [-2.41, -0.39, 22.15], [-5.94, -9.89, 20.02], [-4.29, -0.65, 20.49], [-9.26, -10.35, 19.03]], "largest_force_eV_per_A": 0.074}, "notes_on_the_results": {"warnings": ["The joined cell has rearranged, moving an atom of La in LaNi₂ by 2.7 Å, and another search could end elsewhere.", "The crystals have begun to react or mix, and the values include that. These atoms have lost at least half of their shortest bonds to their own crystal, and are bonded to the other: 2 Ni of LaNi₂ (from Ni to As)."]}, "run_times": ["structure search with the learned potential PET-MAD and D3 (127 atoms): 487 s on 16 vCPUs (AMD EPYC).", "r²SCAN+rVV10 relaxation of a slab in our DFT code, 9 runs (63 to 127 atoms): 138 to 3,911 s each on 16 vCPUs (AMD EPYC, Intel Xeon).", "r²SCAN+rVV10 single point of a slab in our DFT code, 3 runs (127 atoms): 673 to 1,823 s each on 60 vCPUs (AMD EPYC, Intel Xeon).", "r²SCAN+rVV10 single point of a slab in our DFT code, 3 runs (63 to 64 atoms): 130 to 335 s each on 16 vCPUs (AMD EPYC, Intel Xeon).", "r²SCAN+rVV10 relaxation of a slab in our DFT code, 4 runs (63 to 127 atoms): 616 to 7,274 s each on 16 vCPUs (AMD EPYC, Intel Xeon).", "r²SCAN+rVV10 single point of a slab in our DFT code (63 atoms): 1,000 s on 16 vCPUs (Intel Xeon)."]}